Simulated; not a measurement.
{"formula": "YPtIn", "space_group": "P-62m", "property": "electron–phonon coupling and superconductivity", "method": {"name": "Harmonic phonons and their coupling to the electrons by linear response in PBEsol, with spin–orbit coupling, and then the isotropic Eliashberg equations, with an assumed μ* of 0.13, the conventional value (arXiv:cond-mat/9604124), which we take at the phonons' root mean square energy", "program": "dft", "known_error": "In our tests on 11 heavy superconductors it gave 0.4 to 3.4 times the measured transition temperatures, and typically 0.8 times."}, "notes": ["The mesh of phonons stands for a supercell 11 Å wide. The electrons' smearing of 0.4 eV, with which the phonons were calculated, can hide a weak charge-density wave. For the sums over the Fermi surface, the phonons and their coupling were interpolated onto a much denser mesh.", "Our own script gets the gap at 0 K, which is Δ and not 2Δ, from the isotropic transition by Mitrović's fit, the coherence length from that gap, and the penetration depth from λ and the plasma energy, as means over directions for a crystal without defects.", "It's in PBEsol since we don't run r²SCAN's linear response with spin–orbit coupling."], "caution": "Some of these results are doubtful; see the notes after them.", "structure": {"cell": {"a": 7.642, "c": 3.858}, "sites": [["Y", "3f", 0.4067, 0, 0], ["Pt", "1a", 0, 0, 0], ["Pt", "2d", "1/3", "2/3", 0.5], ["In", "3g", 0.7404, 0, 0.5]], "relaxed_in": "r²SCAN", "starting_structure": "a calculated one from the Materials Project"}, "values": {"electron_phonon_coupling_lambda": 0.51, "lambda_by_the_element_that_moves": {"Y": 0.16, "Pt": 0.19, "In": 0.16}, "three_lowest_branches_share_of_lambda_percent": 21, "most_strongly_coupled_share_of_the_zone_that_gives_half_of_lambda_percent": 43, "superconducting_temperature_K": 1.0, "superconducting_temperature_at_other_mu_star_K": {"0.10": 1.7, "0.16": 0.53}, "superconducting_temperature_anisotropic_K": 1.2, "superconducting_temperature_by_mcmillans_formula_K": 1.1, "superconducting_temperature_by_allen_and_dynes_formula_K": 1.2, "superconducting_gap_meV": 0.15, "gap_spread_percent": 33, "london_penetration_depth_nm": 72, "coherence_length_nm": 300, "sommerfeld_coefficient_with_phonon_enhancement_mJ_per_K2_per_mol_of_formula_units": 8.7, "states_of_both_spins_at_fermi_level_per_eV_per_atom": 0.81, "plasma_energy_eV": 3.4, "root_mean_square_fermi_speed_1e6_m_per_s": 0.34, "coupling_weighted_logarithmic_mean_phonon_energy_meV": 12, "coupling_weighted_root_mean_square_phonon_energy_meV": 14, "lambda_times_mean_square_phonon_energy_meV2": 100, "phonon_energy_below_which_half_of_lambda_lies_meV": 13, "highest_phonon_energy_meV": 24}, "measured": ["The measured Sommerfeld coefficient is about 6.7 mJ/K² per mole of formula units, on a single crystal (quoted by Samolyuk et al., arXiv:cond-mat/0508346, 2005).", "A measured coefficient includes the enhancement of the electrons' mass by phonons and by spin fluctuations.", "Measured: Sommerfeld coefficient 2.23 mJ/(K² mol of atoms) (roughly, on a single crystal)."], "ground_state": {"method": "r²SCAN", "program": "dft", "energy_above_hull_meV_per_atom": 0, "magnetic_order": "none"}, "notes_on_the_results": {"notes": ["The values aren't for the structure given, but for the one to which it relaxes again in PBEsol without spin–orbit coupling, where its volume is 2.6% smaller.", "The anisotropic transition temperature is from equations that let the gap vary over the Fermi surface, and follow the density of states away from the Fermi level. At a quarter of that temperature, the middle 90% of the states at the Fermi level have gaps of 0.14 to 0.20 meV, a spread of 33% of their mean.", "With an eighth of the points on the mesh for the Fermi surface, λ comes out within 1%, and the transition within 0.1 K. The full mesh's density of states is within 3% of the converged one. The phonons' own mesh wasn't refined. At q = (0, 0, 0.5) and q = (0.5, 0, 0.5) in the reciprocal axes of the cell that is given, where a distortion would double the primitive cell, the phonons are merely interpolated, so an instability there could be missed.", "The Fermi level lies on a narrow peak, where the density of states is 30% above its mean over about 0.2 eV either way. The smeared phonons don't feel that peak, and scattering would wash it out, so λ may be too high.", "The remaining notes are on the crystal's structure and ground state.", "Learned potentials relaxed some other structures of this formula and put them higher, and DFT didn't calculate them, so one may still be lower."]}, "run_times": {"this_property": ["PBEsol single point, 2 runs (9 atoms): 8 s (54 k-points) and 14 s (637 k-points) on 4 vCPUs (AMD EPYC).", "PBEsol relaxation (9 atoms, 250 k-points, 5 steps): 21 s on 4 vCPUs (AMD EPYC).", "PBEsol relaxation (9 atoms, 637 k-points, 6 steps): 12 s on 16 vCPUs (AMD EPYC).", "PBEsol+SOC DFPT electron–phonon coupling with its ground state, Boltzmann resistivity and Eliashberg equations (9 atoms, 324 k-points, 12-point q-mesh, 6,144-point fine k- and q-mesh): 70 min on 60 vCPUs (Intel Xeon).", "Together these used 70 vCPU-hours."]}}